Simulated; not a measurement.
{"formula": "Ba2SnTe5", "space_group": "Pnma", "property": "Bader charges", "method": {"name": "r²SCAN+rVV10, with Bader's analysis of the density", "program": "our DFT code", "known_error": "In our tests on over 100 crystals, our DFT code's and VASP's mean charges of an element differed by 0.01 e in the median, and by about 0.3 e at most, in perchlorates, where our DFT code's match a calculation with all the electrons."}, "notes": ["Sites are numbered by element in the order of the structure's list, and are given only where an element's atoms differ by 0.05 e or more.", "A Bader charge is not an oxidation state: in a salt it's usually smaller, and in an alloy it also counts how the atoms share the space.", "Our own script averages the atoms' charges, and gives any maximum of the density on a bond between two like atoms of a non-metal or metalloid to those atoms.", "Electrons between the atoms, as in an electride, count as an atom's unless the density has a maximum there.", "The values leave out spin–orbit coupling."], "caution": "The crystal's structure or ground state is in some doubt; see the notes after the results.", "structure": {"cell": {"a": 6.897, "b": 24.376, "c": 6.963}, "sites": [["Ba", "8d", 0.0061, 0.0996, 0.011], ["Sn", "4c", 0.3963, 0.25, 0.0873], ["Te", "4c", 0.4902, 0.25, 0.4821], ["Te", "8d", 0.0086, 0.1459, 0.5174], ["Te", "8d", 0.1442, 0.0031, 0.643]], "relaxed_in": "r²SCAN+rVV10", "starting_structure": "a calculated one from the Materials Project"}, "values": {"mean_charges_e": {"Ba": 1.41, "Sn": 0.76, "Te": -0.71}, "charges_of_unlike_sites_e": {"Te1": -0.63, "Te2": -0.83, "Te3": -0.64}, "mean_basin_volumes_Å3": {"Ba": 28.4, "Sn": 25.1, "Te": 42.2}}, "ground_state": {"method": "r²SCAN+rVV10", "program": "our DFT code", "energy_above_hull_meV_per_atom": 5, "magnetic_order": "none"}, "notes_on_the_results": {"notes": ["The remaining notes are on the crystal's structure and ground state.", "The crystal lies 5 meV per atom above another structure of this formula, in space group P2_1/c.", "The ground state's bands, in r²SCAN+rVV10, touch or overlap only slightly, and that functional can close a real gap."]}, "run_times": {"this_property": ["Our DFT code, r²SCAN+rVV10 single point with Bader charges (32 atoms, 72 k-points): 95 s on 16 vCPUs (AMD EPYC)."]}}